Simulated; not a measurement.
{"formula": "ScIrGe", "space_group": "Pnma", "property": "Seebeck coefficient against doping and temperature", "of": {"carriers": "electrons"}, "method": {"name": "Boltzmann equation at a constant relaxation time, on r²SCAN's bands with spin–orbit coupling", "program": "The DFT code and BoltzTraP2 26.3.1", "known_error": "In our tests on six undoped semimetals at 300 K, it had the wrong sign in four, and missed the measured coefficients by 9 to 177 μV/K. In later tests with the DFT code on ScAs and WSi₂, whose bands overlap by over 1 eV, it had the right signs, and missed their small coefficients by up to 7 μV/K. Our only test on a doped crystal whose bands overlap by over 0.1 eV in r²SCAN was Cu₃SbSe₄, which is really a semiconductor, and there it missed measured coefficients by up to 340 μV/K."}, "notes": ["BoltzTraP2 interpolated the bands from 714 k-points that symmetry leaves distinct, and misses further points near the edges by about 2 meV.", "Each mass is that of one parabolic band with as many electrons and the same conductivity or Seebeck coefficient. Those are of the electrons alone, and count the undoped crystal's own among them.", "The values without an axis are for grains of all orientations side by side.", "While one sign of carrier conducts, the coefficient depends on how the relaxation time changes with energy, and not on its length. The second set of values has scattering in proportion to the density of states, which in doped crystals missed measurements by more, nearly always falling short, and sometimes had the wrong sign. Among undoped semimetals it had the measured sign in CoSi, NbP, NbAs, TaAs and ScAs, but on r²SCAN's bands not in Fe₂VAl.", "Doping only moves the Fermi level in the static crystal's bands, which is crude at 10²¹ per cm³. Phonon drag and polarons are left out, and whether the crystal can be so doped or so heated isn't calculated."], "caution": "Some of these results are doubtful; see the notes after them.", "structure": {"cell": {"a": 6.491, "b": 4.131, "c": 7.453}, "sites": [["Sc", "4c", 0.0143, 0.25, 0.1895], ["Ir", "4c", 0.1621, 0.25, 0.5576], ["Ge", "4c", 0.283, 0.25, 0.8785]], "relaxed_in": "r²SCAN", "starting_structure": "a calculated one from the Materials Project"}, "values": {"net_doping_per_cm3": [1e+18, 1e+19, 1e+20, 1e+21], "seebeck_coefficient_microvolt_per_K": {"300 K": [-3, -3, -4, -8], "600 K": [-4, -4, -5, -18], "900 K": [-5, -6, -7, -22]}, "seebeck_coefficient_with_scattering_by_density_of_states_microvolt_per_K": {"300 K": [6, 6, 4, -13], "600 K": [6, 5, 4, -13], "900 K": [2, 2, 1, -8]}, "seebeck_coefficient_by_axis_microvolt_per_K": {"a": {"300 K": [-55, -55, -54, -41], "600 K": [-88, -88, -87, -69], "900 K": [-102, -102, -101, -87]}, "b": {"300 K": [-21, -21, -22, -26], "600 K": [-30, -30, -32, -41], "900 K": [-26, -26, -29, -42]}, "c": {"300 K": [34, 34, 35, 50], "600 K": [56, 56, 57, 60], "900 K": [59, 60, 60, 57]}}, "conductivity_over_relaxation_time_1e18_per_ohm_m_s": {"300 K": [53, 53, 53, 56], "600 K": [56, 56, 56, 59], "900 K": [60, 60, 60, 63]}, "conductivity_over_relaxation_time_by_axis_1e18_per_ohm_m_s": {"a": {"300 K": [33, 33, 35, 52], "600 K": [35, 36, 37, 53], "900 K": [39, 39, 40, 54]}, "b": {"300 K": [53, 53, 54, 66], "600 K": [57, 57, 58, 69], "900 K": [63, 63, 64, 72]}, "c": {"300 K": [74, 74, 72, 50], "600 K": [75, 75, 73, 55], "900 K": [78, 78, 76, 62]}}, "undoped_seebeck_coefficient_microvolt_per_K": {"300 K": -3, "600 K": -4, "900 K": -5}, "undoped_seebeck_coefficient_with_scattering_by_density_of_states_microvolt_per_K": {"300 K": 6, "600 K": 6, "900 K": 2}, "undoped_seebeck_coefficient_by_axis_microvolt_per_K": {"a": {"300 K": -56, "600 K": -88, "900 K": -102}, "b": {"300 K": -21, "600 K": -30, "900 K": -26}, "c": {"300 K": 34, "600 K": 56, "900 K": 59}}, "undoped_conductivity_over_relaxation_time_1e18_per_ohm_m_s": {"300 K": 53, "600 K": 56, "900 K": 60}, "undoped_conductivity_over_relaxation_time_by_axis_1e18_per_ohm_m_s": {"a": {"300 K": 33, "600 K": 35, "900 K": 39}, "b": {"300 K": 53, "600 K": 57, "900 K": 63}, "c": {"300 K": 74, "600 K": 75, "900 K": 78}}, "undoped_carriers_of_each_sign_per_cm3": {"300 K": 7.7e+20, "600 K": 8.7e+20, "900 K": 1e+21}, "fermi_level_above_the_conduction_band_bottom_eV": {"300 K": [0.16, 0.16, 0.16, 0.22], "600 K": [0.15, 0.16, 0.16, 0.23], "900 K": [0.15, 0.15, 0.16, 0.22]}, "conductivity_mass_in_electron_masses": {"300 K": [1.0, 1.0, 1.0, 1.0], "600 K": [1.0, 1.0, 1.0, 1.1], "900 K": [1.1, 1.1, 1.1, 1.1]}, "seebeck_mass_in_electron_masses": {"300 K": [2.1, 2.1, 2.1, 2.1], "600 K": [2.0, 2.0, 2.0, 2.0], "900 K": [1.9, 1.9, 1.9, 1.9]}, "highest_power_factor_over_relaxation_time_1e10_W_per_m_K2_s": {"300 K": 0.36, "600 K": 1.9, "900 K": 3.0}, "doping_at_that_power_factor_per_cm3": {"300 K": 1e+21, "600 K": 1e+21, "900 K": 1e+21}, "seebeck_coefficient_at_that_power_factor_microvolt_per_K": {"300 K": -8, "600 K": -18, "900 K": -22}, "overlap_of_these_bands_eV": 0.35}, "ground_state": {"method": "r²SCAN", "program": "dft", "energy_above_hull_meV_per_atom": 0, "magnetic_order": "none"}, "notes_on_the_results": {"notes": ["The undoped crystal's own electrons and holes change the coefficient by 10 μV/K or more up to 10²¹ per cm³ at 300 K, up to 10²¹ at 600 K and up to 10²¹ at 900 K, and the second set's often at heavier doping and lower temperature too. Those values hang on the overlap, and on giving electrons and holes the same relaxation time. HSE06 gives these bands no gap.", "The bands have an overlap of 0.35 eV, against an overlap of 0.41 eV without spin–orbit coupling. A narrow gap or an overlap can change much with the method, and these results with it.", "Within 0.3 eV of their bottom, the conduction bands have minima at a point near k = (0, 0.45, 0) (2 valleys) and at Γ (one valley, 0.29 eV higher). Here k is in the reciprocal axes of the conventional cell. Valleys with a barrier of under 15 meV between them count as one.", "If the real crystal has a gap, even HSE06 may leave it too narrow or closed, since the structure was relaxed without one, which can move the bonds that set it.", "The undoped values hang on the overlap, and the coefficient above all on the assumption that electrons and holes have the same relaxation time. At 300, 600 and 900 K the two sets disagree even in its sign, so the bands alone don't settle it.", "The highest power factor is sought among the dopings of 10¹⁷ to 10²¹ per cm³ that give the coefficient the carriers' own sign, and leave the Fermi level within 0.5 eV of the overlap. At 300, 600 and 900 K it is still rising at one of those limits. At 300, 600 and 900 K its coefficient is under 100 μV/K in size, so the carriers' own conduction of heat would leave a poor thermoelectric."]}, "run_times": {"this_property": ["r²SCAN+SOC single point with band energies, 6 runs (12 atoms, 240 k-points): from 38 s (bands at 45 k-points) to 1.8 min (bands at 214 k-points) on 16 vCPUs (AMD EPYC), summing to 6.7 min.", "BoltzTraP2, band interpolation and Boltzmann transport (12 atoms, 12 bands, 714 irreducible k-points): 21 s on 4 vCPUs (AMD EPYC).", "BoltzTraP2, band interpolation and search for valleys (12 atoms, 12 bands, 714 irreducible k-points): 17 s on 4 vCPUs (AMD EPYC).", "Together these used 1.8 vCPU-hours."]}}